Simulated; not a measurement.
{"formula": "Mg4Ga5", "space_group": "C2/m", "property": "plasma frequency and Fermi velocity", "method": {"name": "r²SCAN", "program": "The DFT code and BoltzTraP2 26.3.1", "known_error": "In our tests on 28 metals, its plasma frequencies missed the measured ones by 13% in the median and were mostly too high, most of all in the magnets Fe and FeSn, at 1.7 and 2.6 times the measured."}, "notes": ["BoltzTraP2 interpolated the bands from 2482 irreducible k-points. The sums over the Fermi surface are at 300 K, without spin–orbit coupling. The plasma frequency is Drude's, unscreened. All electrons are taken to have one mean free path λ, which isn't calculated. Correlations that make electrons heavier are left out."], "values": {"plasma_frequency_eV": 5.93, "rms_fermi_velocity_1e5_m_per_s": 9.6, "resistivity_times_mean_free_path_1e-16_ohm_m2": 14.3, "lowest_plasma_frequency_eV": 5.16, "highest_plasma_frequency_eV": 6.69, "resistivity_times_mean_free_path_along_best_axis_1e-16_ohm_m2": 11.6, "resistivity_times_mean_free_path_along_worst_axis_1e-16_ohm_m2": 18.2}, "structure": {"cell": {"a": 9.62, "b": 4.211, "c": 9.605, "beta": 118.16}, "sites": [["Mg", "4i", 0.0776, 0, 0.3869], ["Mg", "4i", 0.3123, 0, 0.7959], ["Ga", "2a", 0, 0, 0], ["Ga", "4i", 0.3535, 0, 0.1056], ["Ga", "4i", 0.3636, 0, 0.3818]], "relaxed_in": "r²SCAN", "starting_structure": "a calculated one from the Alexandria database"}, "ground_state": {"method": "r²SCAN", "program": "dft", "energy_above_hull_meV_per_atom": 65, "magnetic_order": "none"}, "notes_on_the_results": {"notes": ["The plasma frequency is 6.69 eV along b, 5.84 at 12° from the normal to the bc plane and 5.16 at 12° from c, with a root mean square of 5.93. On their own k-mesh, these sums have 0.28 states per eV and atom at the Fermi level.", "The resistivity times λ is 11.6 × 10⁻¹⁶ Ω m² along b, 14.4 at 16° from the normal to the bc plane and 18.2 at 16° from c, with a harmonic mean of 14.3."]}, "run_times": {"this_property": ["r²SCAN single point with band energies, 7 runs (9 atoms, 288 k-points): from 7 s (bands at 134 k-points) to 38 s (bands at 2,482 k-points) on 16 vCPUs (AMD EPYC), summing to 2.0 min.", "BoltzTraP2, band interpolation and Boltzmann transport, 4 runs (9 atoms, 5 bands): from 10 s (134 irreducible k-points) to 32 s (2,482 irreducible k-points) on 4 vCPUs (Intel Xeon), summing to 68 s.", "Together these used 36 vCPU-minutes."]}}